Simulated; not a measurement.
{"formula": "LaNbO4", "space_group": "I4_1/a", "property": "point defect", "of": {"defect": "interstitial Nb"}, "method": {"name": "r²SCAN supercell at one k-point, searched from several starting structures in PBEsol, relaxed in VASP, given its energies by single points in our DFT code, corrected for its size, and set against HSE06's band edges", "program": "VASP 6.6.1 for the supercells' structures, with our DFT code for their energies, our DFT code for the band edges and the permittivity, and pydefect 0.10.1 for the correction", "known_error": "This sort of defect wasn't checked systematically, but donors' levels deeper than 0.1 eV were 0.4 eV from measured ones on average, and anion vacancies' 0.6 eV; formation energies were 0.5 eV off for Schottky and Frenkel pairs, nearly all in halides, and a like calculation of neutral oxygen vacancies was 0.8 eV off. All those tests but the oxygen vacancies' had VASP's energies for the supercells, and not our DFT code's. The cells weren't relaxed again in our DFT code, which would usually change the energies only slightly. A capture's relaxation and emission peak are more sensitive to that."}, "notes": ["Charges from +5 to −1 were calculated, in a supercell of 60 atoms whose images lie 10.3 Å apart. There, at one mean-value k-point, away from Γ, VASP relaxed 17 defect structures with PBEsol, and then, with r²SCAN, the best at each charge that the defect held. A relaxation stops, often at its first step in the second functional, once it is predicted to gain under 4 meV more in the first or 8 meV in the second, and that gain is counted. One that runs out of steps may have up to 50 meV left. The size correction (after Kumagai and Oba) uses a static permittivity of 13.6 to 18.4 by axis.", "The remaining notes are on the crystal's structure and ground state.", "In a wide-gap oxide of Ti, V, Nb, Ta, Mo or W, the gap in r²SCAN is typically 0 to 15% below the measured edge of absorption, by our tests."], "caution": "Some of these results are doubtful; see the notes after them.", "structure": {"origin_choice": 2, "cell": {"a": 5.406, "c": 11.625}, "sites": [["La", "4a", 0, 0.25, 0.125], ["Nb", "4b", 0, 0.25, 0.625], ["O", "16f", 0.1609, 0.0067, 0.7109]], "relaxed_in": "r²SCAN", "starting_structure": "a calculated one from the Materials Project"}, "values": {"host_band_gap_eV": 5.78, "stable_charges": [5, 3, 2, 1, 0, -1], "further_charges_may_be_stable": true, "transition_levels": [{"charges": "+5/+3", "above_valence_band_eV": 2.65, "below_conduction_band_eV": 3.13}, {"charges": "+3/+2", "above_valence_band_eV": 3.4, "below_conduction_band_eV": 2.38}, {"charges": "+2/+1", "above_valence_band_eV": 3.62, "below_conduction_band_eV": 2.15}, {"charges": "+1/0", "above_valence_band_eV": 4.44, "below_conduction_band_eV": 1.34}, {"charges": "0/-1", "above_valence_band_eV": 4.76, "below_conduction_band_eV": 1.02}], "formation_energy_with_fermi_level_at_valence_band_top_eV": {"+5": -13.33, "+4": -10.67, "+3": -8.04, "+2": -4.64, "+1": -1.01, "0": 3.43, "-1": 8.19}, "formation_energy_with_fermi_level_in_mid_gap_eV": 0.63, "growth_for_these_energies": {"favours_the_defect": "most", "chemical_potentials_from_elements_at_0_K_eV": {"Nb": -0.39}, "in_equilibrium_with": ["solid La₃NbO₇ from the Materials Project", "solid LaNb₃O₆ from our own calculations"]}, "opposite_growth": {"chemical_potentials_from_elements_at_0_K_eV": {"Nb": -8.39}, "in_equilibrium_with": ["O₂ gas at 1000 K and 1 bar", "solid La₃NbO₇ from the Materials Project"], "adds_to_formation_energy_eV": 8.0}, "unpaired_electrons": {"+5": 0, "+3": 0, "+2": 1, "+1": 0, "0": 1, "-1": 0}, "capture_of_a_carrier": {"charge_before": 5, "captures": "electron", "zero_phonon_line_eV": 3.12, "relaxation_energy_eV": 0.81, "mean_phonon_energy_meV": 64, "huang_rhys_factor": 12.7, "classical_barrier_to_nonradiative_capture_eV": 1.64, "emission_peak_if_radiative_eV": 2.31, "emission_width_at_300_K_eV": 0.58}}, "ground_state": {"method": "r²SCAN", "program": "our DFT code", "energy_above_hull_meV_per_atom": 0, "magnetic_order": "none"}, "notes_on_the_results": {"notes": ["Aligned by the mean electrostatic potential, HSE06's valence-band top lies 0.69 eV below r²SCAN's, and its conduction-band bottom 0.45 eV above r²SCAN's, whose gap is 4.63 eV with the supercell's settings. Unless it is said below, a deep level stays put while those edges move, so its depth changes by that edge's shift.", "The formation energies and levels are from single points in our DFT code with r²SCAN, at the same k-point, on the structures that VASP relaxed: the perfect cell's and the defect's at charges of +5, +4, +3, +2, +1, 0 and −1. The elements' energies are our DFT code's too, as the chemical potentials are. The structures, the spins, the orbitals that decide which states count and the relaxation that follows a capture are VASP's. So are r²SCAN's own gap and band edges above, and the energy by which the perfect crystal traps a carrier, which therefore compares only roughly with the energies here.", "The level (+5/+3) takes more than one electron at once, but there the charge +4 lies 0.01 eV higher, so near that a negative U isn't shown.", "At a charge of +3, it has 6 O at 2.04 to 2.15 Å. At a charge of +2, with one unpaired electron and 57% of the atoms' spin on one Nb, it has 6 O at 2.05 to 2.20 Å. At a charge of +1, it has 6 O at 2.06 to 2.27 Å. At a charge of +5, it has 6 O at 1.97 to 2.04 Å, and one Nb atom has moved 0.8 Å away from it. At a charge of 0, with one unpaired electron and 49% of the atoms' spin on one Nb, it has 6 O at 2.15 to 2.26 Å and 1 Nb at 2.62 Å.", "From its element at 0 K, whatever else that would form, it costs 0.39 eV less.", "At a charge of +5 the defect can capture an electron from the conduction-band bottom, which frees 3.12 eV. The atoms then move, and give 0.81 eV to phonons, so the emission peaks at 2.31 eV. Of that relaxation, 0.26 eV is the correction for the cell's size, mostly for the ions' polarisation beyond it. The motion and its forces are only those within the cell. By the forces that set off that motion, the phonons' mean energy is 64 meV, and so the Huang–Rhys factor is 13. That makes the band 0.54 eV wide at half its height in the cold, and 0.58 eV at 300 K. The two states' parabolas cross 1.6 eV up, which is the classical barrier to capture without light. Any error in HSE06's gap passes into these energies. This capture is at the level (+5/+4), 2.66 eV above the valence-band top and 3.12 eV below the conduction-band bottom. That isn't among the levels above, since the state at a charge of +4 misses being stable by 0.01 eV where it comes nearest. In that state, with one unpaired electron and 82% of the atoms' spin on two Nb, it has 6 O at 2.04 Å. Stiff modes rule the phonons' mean energy, so the Huang–Rhys factor is a lower bound. The electron is taken from its band's edge, though by this method it first traps itself in this crystal, by 0.74 eV, which would lower the zero-phonon line by as much. In our tests in GaN, this method's emission peaks were 0.15 to 0.9 eV too low.", "Where Nb has a partly filled d or f shell, its levels are less sure, since r²SCAN misplaces such a shell. At a charge of +5 the correction for the cell's size is 3.8 eV. It takes the charge as a point, and hasn't been tested here at so high a charge, so what rests on that state is less sure than usual.", "O₂ is taken as no richer than at 1000 K and 1 bar, and all else is at 0 K. With the Fermi level less than 2.68 eV above the valence-band top its energy is below zero, so it would form until it had pushed the Fermi level back.", "The size correction reaches 3.8 eV, so the energy at a charge of +5, +4 and +3 is less sure. The charge +2 is stable by only 0.11 eV, which is within this method's error, so it may not be stable at all. Its structure at a charge of −1 isn't described here, and may differ by bonds that are broken or made. Each charge's spin was chosen in PBEsol, at a k-point that splits degenerate levels, so a higher one may be the true one. Only its likeliest places were calculated, so a lower one may have been missed. Only the nearest neighbours are listed, so longer bonds may be left out. In such a compound of Nb, HSE06's gap may be too wide as well as too narrow, and the levels' depths err with it. The edges' error also passes into the formation energies of charged states, and of those with a shallow or localised carrier."]}, "run_times": {"this_property": ["Our DFT code, r²SCAN single point, 9 runs: from 7 s (12 atoms, 75 k-points) to 49 s (61 atoms, 1 k-point, spin-polarised, charged cell) on 4 vCPUs, summing to 4.6 min.", "Our DFT code, HSE06 single point with band energies (12 atoms, 32 k-points, bands at 4 k-points): 38 s on 16 vCPUs (AMD EPYC).", "Our DFT code, r²SCAN single point with band energies (12 atoms, 128 k-points, bands at 4 k-points): 9 s on 4 vCPUs (AMD EPYC).", "Our DFT code, r²SCAN DFPT Γ-point phonons, permittivity and Born charges with their ground state (12 atoms, 75 k-points, further k-points of its own for the field's response): 29 s on 16 vCPUs (AMD EPYC).", "pydefect, finite-size charge corrections, 25 runs: 2 to 3 s each on 4 vCPUs (AMD EPYC), summing to 67 s.", "Its runs, timed or not, include those on the perfect crystal, and any on an element, but not those behind its hull of competing phases."]}}